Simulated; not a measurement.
{"formula": "NpBr3", "space_group": "P6_3/m", "property": "electronic permittivity and Born charges", "method": {"name": "HSE06 perturbation theory, with the ions held, on the structure from r²SCAN+rVV10, in its magnetic order and averaged over that order's domains", "program": "dft", "known_error": "In our tests of HSE06 on 15 magnetic insulators, beside four in which it gave no value or didn't finish, the electronic permittivity was typically 6% from the measured one, and no crystal's mean error was much over 10%, except in two compounds of Eu, whose values were 20 and 51% too high."}, "notes": ["The indices and the reflectance, at normal incidence, hold well below the gap and above the vibrations, and the polarisability is by Clausius and Mossotti's relation. A single permittivity is a mean over directions, and the single index and the reflectance follow from the mean electronic permittivity. The principal indices are listed lowest first, and the birefringence is their spread.", "Tensors have x along a and y in the plane of a and b, and a Born tensor is that of the atom at its site's listed position, with a row for each direction of the field.", "The structure's stability wasn't tested in HSE06.", "The values leave out spin–orbit coupling.", "The remaining notes are on the crystal's structure and ground state.", "A partly filled 5f shell has several states in r²SCAN, and a calculation can end in one that is up to 0.1 eV per atom above the lowest, with another gap and another ranking of the magnetic orders.", "The ground state's moments on neptunium are the spins alone, without the orbital moments that spin–orbit coupling brings. The real moments on neptunium, and their order, may be quite different, or they may vanish.", "r²SCAN puts the filled 5f levels of neptunium too high and the empty ones too low, so the real gap may be much wider than r²SCAN's, as it was by 1.5 to 2 eV in our tests of three dioxides.", "With spin–orbit coupling a gap in r²SCAN+rVV10 is usually too narrow, so it needn't be nearer the real one than the gap without.", "r²SCAN+rVV10 can choose the wrong magnetic order, or give one to a crystal that really has none."], "caution": "Some of these results are doubtful; see the notes after them.", "values": {"electronic_permittivity": 4.48, "refractive_index": 2.12, "principal_refractive_indices": [2.095, 2.095, 2.161], "birefringence": 0.066, "reflectance_below_the_gap": 0.128, "electronic_polarisability_Å3_per_formula_unit": 15.3, "electronic_permittivity_tensor": [[4.39, 0, 0], [0, 4.39, 0], [0, 0, 4.67]], "born_charges_e": [{"site": "Np", "mean": 4.03, "tensor": [[3.8, -0.02, 0], [0.02, 3.8, 0], [0, 0, 4.51]]}, {"site": "Br", "mean": -1.34, "tensor": [[-0.71, -0.03, 0], [-0.04, -1.83, 0], [0, 0, -1.5]]}]}, "structure": {"cell": {"a": 7.901, "c": 4.406}, "sites": [["Np", "2c", "1/3", "2/3", 0.25], ["Br", "6h", 0.3845, 0.0852, 0.25]], "relaxed_in": "r²SCAN+rVV10", "starting_structure": "a measured one from the Crystallography Open Database"}, "ground_state": {"method": "r²SCAN+rVV10", "program": "dft", "energy_above_hull_meV_per_atom": 0, "magnetic_order": "antiferromagnetic", "kind_of_order_is_decided_in_this_method": false}, "notes_on_the_results": {"notes": ["The field's k-mesh was a little too coarse. So HSE06's response is corrected by half of the change that PBEsol+U shows from that mesh to a converged one, since HSE06's electronic permittivity changed by about that share in our tests. Uncorrected, the mean electronic permittivity is 4.46.", "The remaining notes are on the crystal's structure and ground state.", "In its magnetic order, a distortion shifts atoms by up to 0.04 Å, which is averaged out in the structure that is given.", "Its orders lie further apart than couplings of spins could put them, mostly by their fillings of the 5f orbitals, so the order is in doubt."]}, "run_times": {"this_property": ["HSE06 single point (16 atoms, 12 k-points, spin-polarised): 3.6 min on 16 vCPUs (AMD EPYC).", "HSE06 DFPT permittivity and Born charges with their ground state (16 atoms, 12 k-points, spin-polarised): 42 min on 32 vCPUs (Intel Xeon).", "PBEsol+U single point, 4 runs (16 atoms, spin-polarised): from 20 s to 32 s (both of those: 18 k-points) on 4 vCPUs, summing to 1.7 min.", "PBEsol+U single point, 2 runs (16 atoms, spin-polarised): 13 s (96 k-points) and 46 s (18 k-points) on 16 vCPUs (AMD EPYC).", "PBEsol+U search for the lowest filling of the orbitals, 2 runs (16 atoms, 9 k-points, spin-polarised, light settings): 5 to 79 s each on 4 vCPUs (AMD EPYC).", "PBEsol+U single point with band energies, 2 runs (16 atoms, 96 k-points, spin-polarised): 25 s (bands at 55 k-points) and 37 s (bands at 35 k-points) on 16 vCPUs.", "PBEsol+U DFPT permittivity and Born charges with their ground state, 2 runs (16 atoms, spin-polarised): 2.4 min (12 k-points) and 4.6 min (18 k-points, 144-point k-mesh for the field's response in a reduced basis) on 16 vCPUs (AMD EPYC).", "Together these used 26 vCPU-hours."]}}